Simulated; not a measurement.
{"material": "amorphous Sn₀.₆Sc₀.₄O₁.₈ on 4H-SiC", "family": "amorphous insulators on GaN and silicon carbide", "design": {"channel": "4H-SiC", "host": "Sn", "guest": "Sc", "share": 0.4, "nitrogen": 0}, "what": "one periodic stack of amorphous Sn₀.₆Sc₀.₄O₁.₈ and 4H-SiC(0001), with two interfaces", "formula": "Sc14Sn21C120H24O75Si120", "method": "Quenched from the melt with the learned potential PET-MAD, and partly relaxed in r²SCAN with the channel's inner planes held. The barriers use this stack's line-up, HSE06 edges for the channel, and dielectric-dependent PBE0 edges for the vibrating glass. The channel is two mirrored halves, whose backs are capped with hydrogen and face each other across a gap.", "check_against_measurements": {"summary": "Barriers for holes were compared with 18 photoemission values from three groups, mostly of simple oxides on GaN. A change of insulator within one group's values was 0.63 eV off, against 1.03 eV for predicting no change, but among the metal oxides alone it was hardly better than predicting no change. Barriers for electrons failed the same check (1.6 eV off, no better than no change), and oxynitrides, the interface's own dipole and the other properties are unchecked.", "properties": {"barrier for holes": {"bar": "missed, with an error in a change of 0.63 eV, where 0.5 was allowed and predicting no change gives 1.03", "least_change_taken_as_resolved": "0.65 eV"}}, "failed": {"barrier for electrons": "an error in a change of 1.63 eV, against a bar of 0.50 and 1.60 for predicting no change"}}, "known_limit": "Against 12 measured cases on GaN and SiC, ten of this method's conduction edges were within about 0.8 eV, as often high as low. MgO's was about 3 eV too low, and that of an oxide of Al and Ti 1.5 eV too high. So a change in the barrier for electrons between insulators was no better than predicting none.", "caveats": ["By our own rule, a cell is partly crystallised if its cations' strongest Bragg peak is over half a perfect crystal's. Glassy ones have 0.15 to 0.4 of it, and some lie between.", "The hybrid's gaps of these glasses can miss those of real films by about 2 eV either way. Silica's is 9.9 eV against a measured 8.9 (Afanas'ev and Stesmans, 2000), and MgO's barriers on GaN are 2.3 eV for holes and 0.1 for electrons, against a measured 1.2 and 2.8 (Supardan and colleagues, 2019)."], "quench_ps": 13.8, "partly_crystallised": false, "strongest_bragg_peak_of_the_cations": 0.37, "barriers_ev": {"electrons": -0.482, "holes": 1.317}, "r2scan_gap_at_one_k_point_ev": 0.006, "largest_force_left_ev_angstrom": 0.114, "structure_from_learned_potential": {"lattice_angstrom": [[9.228, 5.328, 0.0], [-9.228, 5.328, 0.0], [0.0, 0.0, 46.125]], "sites_fractional": [["Si", 0.0004, 0.4988, 0.5952], ["Si", 0.1658, 0.8295, 0.593], ["Si", 0.9988, 0.9985, 0.5946], ["Si", 0.1663, 0.3296, 0.5955], ["Si", 0.33, 0.6624, 0.5954], ["Si", 0.3321, 0.1627, 0.5954], ["Si", 0.4986, 0.4954, 0.5953], ["Si", 0.6666, 0.8336, 0.595], ["Si", 0.4983, 0.9982, 0.5952], ["Si", 0.6625, 0.3302, 0.5955], ["Si", 0.8307, 0.6644, 0.5943], ["Si", 0.8329, 0.1658, 0.5948], ["C", 0.1659, 0.6645, 0.58], ["C", 0.3321, 0.9977, 0.5806], ["C", 0.1659, 0.1627, 0.5808], ["C", 0.333, 0.4973, 0.5813], ["C", 0.4991, 0.8312, 0.5815], ["C", 0.4967, 0.3294, 0.5809], ["C", 0.6646, 0.6653, 0.581], ["C", 0.8328, 0.9985, 0.5807], ["C", 0.6654, 0.1651, 0.5811], ["C", 0.8314, 0.4977, 0.5814], ["C", 0.9986, 0.8313, 0.5808], ["C", 0.0001, 0.332, 0.5811], ["Si", 0.1666, 0.6661, 0.5396], ["Si", 0.3333, 0.9999, 0.5398], ["Si", 0.1667, 0.1661, 0.54], ["Si", 0.3332, 0.4995, 0.5403], ["Si", 0.4998, 0.8329, 0.5403], ["Si", 0.4991, 0.3325, 0.5401], ["Si", 0.6659, 0.6664, 0.54], ["Si", 0.8332, 0.9998, 0.5399], ["Si", 0.6664, 0.1665, 0.5402], ["Si", 0.8328, 0.4993, 0.5403], ["Si", 0.9997, 0.8331, 0.5397], ["Si", 0.0001, 0.3332, 0.5402], ["C", 0.1667, 0.5, 0.526], ["C", 0.3333, 0.8333, 0.526], ["C", 0.1667, 1.0, 0.526], ["C", 0.3333, 0.3333, 0.526], ["C", 0.5, 0.6667, 0.526], ["C", 0.5, 0.1667, 0.526], ["C", 0.6667, 0.5, 0.526], ["C", 0.8333, 0.8333, 0.526], ["C", 0.6667, 1.0, 0.526], ["C", 0.8333, 0.3333, 0.526], ["C", 0.0, 0.6667, 0.526], ["C", 0.0, 0.1667, 0.526], ["Si", 0.1667, 0.5, 0.4849], ["Si", 0.3333, 0.8333, 0.4849], ["Si", 0.1667, 1.0, 0.4849], ["Si", 0.3333, 0.3333, 0.4849], ["Si", 0.5, 0.6667, 0.4849], ["Si", 0.5, 0.1667, 0.4849], ["Si", 0.6667, 0.5, 0.4849], ["Si", 0.8333, 0.8333, 0.4849], ["Si", 0.6667, 1.0, 0.4849], ["Si", 0.8333, 0.3333, 0.4849], ["Si", 0.0, 0.6667, 0.4849], ["Si", 0.0, 0.1667, 0.4849], ["C", 0.1667, 0.6667, 0.4713], ["C", 0.3333, 0.0, 0.4713], ["C", 0.1667, 0.1667, 0.4713], ["C", 0.3333, 0.5, 0.4713], ["C", 0.5, 0.8333, 0.4713], ["C", 0.5, 0.3333, 0.4713], ["C", 0.6667, 0.6667, 0.4713], ["C", 0.8333, 0.0, 0.4713], ["C", 0.6667, 0.1667, 0.4713], ["C", 0.8333, 0.5, 0.4713], ["C", 0.0, 0.8333, 0.4713], ["C", 0.0, 0.3333, 0.4713], ["Si", 0.1667, 0.6667, 0.4304], ["Si", 0.3333, 0.0, 0.4304], ["Si", 0.1667, 0.1667, 0.4304], ["Si", 0.3333, 0.5, 0.4304], ["Si", 0.5, 0.8333, 0.4304], ["Si", 0.5, 0.3333, 0.4304], ["Si", 0.6667, 0.6667, 0.4304], ["Si", 0.8333, 0.0, 0.4304], ["Si", 0.6667, 0.1667, 0.4304], ["Si", 0.8333, 0.5, 0.4304], ["Si", 0.0, 0.8333, 0.4304], ["Si", 0.0, 0.3333, 0.4304], ["C", 1.0, 0.5, 0.4168], ["C", 0.1667, 0.8333, 0.4168], ["C", 0.0, 0.0, 0.4168], ["C", 0.1667, 0.3333, 0.4168], ["C", 0.3333, 0.6667, 0.4168], ["C", 0.3333, 0.1667, 0.4168], ["C", 0.5, 0.5, 0.4168], ["C", 0.6667, 0.8333, 0.4168], ["C", 0.5, 1.0, 0.4168], ["C", 0.6667, 0.3333, 0.4168], ["C", 0.8333, 0.6667, 0.4168], ["C", 0.8333, 0.1667, 0.4168], ["Si", 1.0, 0.5, 0.3758], ["Si", 0.1667, 0.8333, 0.3758], ["Si", 0.0, 0.0, 0.3758], ["Si", 0.1667, 0.3333, 0.3758], ["Si", 0.3333, 0.6667, 0.3758], ["Si", 0.3333, 0.1667, 0.3758], ["Si", 0.5, 0.5, 0.3758], ["Si", 0.6667, 0.8333, 0.3758], ["Si", 0.5, 1.0, 0.3758], ["Si", 0.6667, 0.3333, 0.3758], ["Si", 0.8333, 0.6667, 0.3758], ["Si", 0.8333, 0.1667, 0.3758], ["C", 0.1667, 0.6667, 0.3621], ["C", 0.3333, 0.0, 0.3621], ["C", 0.1667, 0.1667, 0.3621], ["C", 0.3333, 0.5, 0.3621], ["C", 0.5, 0.8333, 0.3621], ["C", 0.5, 0.3333, 0.3621], ["C", 0.6667, 0.6667, 0.3621], ["C", 0.8333, 0.0, 0.3621], ["C", 0.6667, 0.1667, 0.3621], ["C", 0.8333, 0.5, 0.3621], ["C", 0.0, 0.8333, 0.3621], ["C", 0.0, 0.3333, 0.3621], ["H", 0.1667, 0.6667, 0.3389], ["H", 0.3333, 0.0, 0.3389], ["H", 0.1667, 0.1667, 0.3389], ["H", 0.3333, 0.5, 0.3389], ["H", 0.5, 0.8333, 0.3389], ["H", 0.5, 0.3333, 0.3389], ["H", 0.6667, 0.6667, 0.3389], ["H", 0.8333, 0.0, 0.3389], ["H", 0.6667, 0.1667, 0.3389], ["H", 0.8333, 0.5, 0.3389], ["H", 0.0, 0.8333, 0.3389], ["H", 0.0, 0.3333, 0.3389], ["Si", 0.0012, 0.5049, 0.9989], ["Si", 0.1697, 0.8355, 0.9996], ["Si", 0.0018, 0.0056, 0.9993], ["Si", 0.1721, 0.3359, 0.9989], ["Si", 0.3336, 0.666, 0.9998], ["Si", 0.3313, 0.1659, 0.9986], ["Si", 0.5025, 0.5046, 0.9989], ["Si", 0.6696, 0.8355, 0.9993], ["Si", 0.4998, 0.0032, 0.0003], ["Si", 0.6703, 0.3366, 0.0002], ["Si", 0.8335, 0.6685, 0.9988], ["Si", 0.8336, 0.1669, 0.0006], ["C", 0.1681, 0.6682, 0.0137], ["C", 0.3335, 0.0023, 0.0141], ["C", 0.1685, 0.1695, 0.0137], ["C", 0.3349, 0.5017, 0.0138], ["C", 0.4999, 0.8344, 0.013], ["C", 0.5003, 0.3342, 0.0124], ["C", 0.668, 0.6684, 0.0138], ["C", 0.8354, 0.0023, 0.0144], ["C", 0.6678, 0.1686, 0.0143], ["C", 0.8352, 0.5025, 0.014], ["C", 0.0019, 0.8369, 0.0126], ["C", 0.003, 0.3365, 0.0123], ["Si", 0.1668, 0.6668, 0.0543], ["Si", 0.3332, 0.0005, 0.0544], ["Si", 0.167, 0.1672, 0.0542], ["Si", 0.3336, 0.5002, 0.0543], ["Si", 0.4998, 0.8333, 0.054], ["Si", 0.4999, 0.3335, 0.0537], ["Si", 0.6669, 0.6668, 0.0541], ["Si", 0.8338, 0.0001, 0.0545], ["Si", 0.6668, 0.167, 0.0546], ["Si", 0.8337, 0.5005, 0.0543], ["Si", 0.0001, 0.834, 0.0538], ["Si", 0.0008, 0.3341, 0.0538], ["C", 0.1667, 0.5, 0.0681], ["C", 0.3333, 0.8333, 0.0681], ["C", 0.1667, 1.0, 0.0681], ["C", 0.3333, 0.3333, 0.0681], ["C", 0.5, 0.6667, 0.0681], ["C", 0.5, 0.1667, 0.0681], ["C", 0.6667, 0.5, 0.0681], ["C", 0.8333, 0.8333, 0.0681], ["C", 0.6667, 1.0, 0.0681], ["C", 0.8333, 0.3333, 0.0681], ["C", 0.0, 0.6667, 0.0681], ["C", 0.0, 0.1667, 0.0681], ["Si", 0.1667, 0.5, 0.1092], ["Si", 0.3333, 0.8333, 0.1092], ["Si", 0.1667, 1.0, 0.1092], ["Si", 0.3333, 0.3333, 0.1092], ["Si", 0.5, 0.6667, 0.1092], ["Si", 0.5, 0.1667, 0.1092], ["Si", 0.6667, 0.5, 0.1092], ["Si", 0.8333, 0.8333, 0.1092], ["Si", 0.6667, 1.0, 0.1092], ["Si", 0.8333, 0.3333, 0.1092], ["Si", 0.0, 0.6667, 0.1092], ["Si", 0.0, 0.1667, 0.1092], ["C", 0.1667, 0.6667, 0.1228], ["C", 0.3333, 0.0, 0.1228], ["C", 0.1667, 0.1667, 0.1228], ["C", 0.3333, 0.5, 0.1228], ["C", 0.5, 0.8333, 0.1228], ["C", 0.5, 0.3333, 0.1228], ["C", 0.6667, 0.6667, 0.1228], ["C", 0.8333, 0.0, 0.1228], ["C", 0.6667, 0.1667, 0.1228], ["C", 0.8333, 0.5, 0.1228], ["C", 0.0, 0.8333, 0.1228], ["C", 0.0, 0.3333, 0.1228], ["Si", 0.1667, 0.6667, 0.1638], ["Si", 0.3333, 0.0, 0.1638], ["Si", 0.1667, 0.1667, 0.1638], ["Si", 0.3333, 0.5, 0.1638], ["Si", 0.5, 0.8333, 0.1638], ["Si", 0.5, 0.3333, 0.1638], ["Si", 0.6667, 0.6667, 0.1638], ["Si", 0.8333, 0.0, 0.1638], ["Si", 0.6667, 0.1667, 0.1638], ["Si", 0.8333, 0.5, 0.1638], ["Si", 0.0, 0.8333, 0.1638], ["Si", 0.0, 0.3333, 0.1638], ["C", 1.0, 0.5, 0.1773], ["C", 0.1667, 0.8333, 0.1773], ["C", 0.0, 0.0, 0.1773], ["C", 0.1667, 0.3333, 0.1773], ["C", 0.3333, 0.6667, 0.1773], ["C", 0.3333, 0.1667, 0.1773], ["C", 0.5, 0.5, 0.1773], ["C", 0.6667, 0.8333, 0.1773], ["C", 0.5, 1.0, 0.1773], ["C", 0.6667, 0.3333, 0.1773], ["C", 0.8333, 0.6667, 0.1773], ["C", 0.8333, 0.1667, 0.1773], ["Si", 1.0, 0.5, 0.2183], ["Si", 0.1667, 0.8333, 0.2183], ["Si", 0.0, 0.0, 0.2183], ["Si", 0.1667, 0.3333, 0.2183], ["Si", 0.3333, 0.6667, 0.2183], ["Si", 0.3333, 0.1667, 0.2183], ["Si", 0.5, 0.5, 0.2183], ["Si", 0.6667, 0.8333, 0.2183], ["Si", 0.5, 1.0, 0.2183], ["Si", 0.6667, 0.3333, 0.2183], ["Si", 0.8333, 0.6667, 0.2183], ["Si", 0.8333, 0.1667, 0.2183], ["C", 0.1667, 0.6667, 0.232], ["C", 0.3333, 0.0, 0.232], ["C", 0.1667, 0.1667, 0.232], ["C", 0.3333, 0.5, 0.232], ["C", 0.5, 0.8333, 0.232], ["C", 0.5, 0.3333, 0.232], ["C", 0.6667, 0.6667, 0.232], ["C", 0.8333, 0.0, 0.232], ["C", 0.6667, 0.1667, 0.232], ["C", 0.8333, 0.5, 0.232], ["C", 0.0, 0.8333, 0.232], ["C", 0.0, 0.3333, 0.232], ["H", 0.1667, 0.6667, 0.2552], ["H", 0.3333, 0.0, 0.2552], ["H", 0.1667, 0.1667, 0.2552], ["H", 0.3333, 0.5, 0.2552], ["H", 0.5, 0.8333, 0.2552], ["H", 0.5, 0.3333, 0.2552], ["H", 0.6667, 0.6667, 0.2552], ["H", 0.8333, 0.0, 0.2552], ["H", 0.6667, 0.1667, 0.2552], ["H", 0.8333, 0.5, 0.2552], ["H", 0.0, 0.8333, 0.2552], ["H", 0.0, 0.3333, 0.2552], ["Sn", 0.1683, 0.6726, 0.9368], ["O", 0.5628, 0.0231, 0.8614], ["O", 0.6549, 0.327, 0.6302], ["O", 0.6732, 0.3227, 0.7401], ["Sn", 0.5711, 0.9372, 0.8247], ["O", 0.5139, 0.4946, 0.6305], ["O", 0.0708, 0.8701, 0.8039], ["O", 0.4254, 0.7577, 0.8496], ["Sn", 0.3657, 0.5206, 0.9347], ["Sn", 0.3376, 0.9777, 0.658], ["Sn", 0.9618, 0.247, 0.8254], ["O", 0.1264, 0.414, 0.8519], ["O", 0.8318, 0.837, 0.6772], ["Sc", 0.3763, 0.8227, 0.7683], ["Sc", 0.8492, 0.841, 0.7215], ["O", 0.8017, 0.868, 0.9032], ["O", 0.3594, 0.3288, 0.6835], ["O", 0.8212, 0.8351, 0.7876], ["Sn", 0.3244, 0.4784, 0.7041], ["O", 0.0055, 0.179, 0.914], ["O", 0.1604, 0.9817, 0.675], ["O", 0.6806, 0.8459, 0.9651], ["O", 0.3361, 0.3426, 0.9128], ["O", 0.7652, 0.114, 0.8025], ["Sc", 0.8452, 0.5003, 0.7096], ["O", 0.5637, 0.8494, 0.786], ["O", 0.9682, 0.4273, 0.7359], ["O", 0.7358, 0.5784, 0.9017], ["O", 0.0027, 0.6622, 0.9141], ["O", 0.8231, 0.1594, 0.9653], ["O", 0.9748, 0.8172, 0.8565], ["O", 0.3268, 0.8302, 0.9151], ["Sn", 0.6695, 0.1671, 0.9404], ["O", 0.1701, 0.3135, 0.6299], ["O", 0.571, 0.3264, 0.863], ["O", 0.4668, 0.1364, 0.6857], ["O", 0.8315, 0.1603, 0.6297], ["O", 0.1533, 0.7028, 0.7654], ["O", 0.3945, 0.9444, 0.8043], ["Sn", 0.1577, 0.5095, 0.76], ["Sn", 0.9915, 0.8098, 0.6565], ["Sc", 0.6369, 0.654, 0.6576], ["Sc", 0.4941, 0.8168, 0.7063], ["O", 0.0049, 0.653, 0.6795], ["O", 0.9914, 0.1421, 0.6826], ["O", 0.6844, 0.3385, 0.9648], ["Sn", 0.8974, 0.8976, 0.8275], ["O", 0.3123, 0.1483, 0.9634], ["O", 0.4983, 0.0207, 0.9654], ["O", 0.5187, 0.1658, 0.9147], ["Sn", 0.1705, 0.1712, 0.9342], ["O", 0.7816, 0.1434, 0.7426], ["O", 0.1508, 0.4616, 0.6851], ["Sc", 0.3329, 0.9993, 0.9311], ["O", 0.2983, 0.597, 0.7937], ["O", 0.1622, 0.8259, 0.6294], ["O", 0.4792, 0.9609, 0.7347], ["Sn", 0.3243, 0.5593, 0.8346], ["O", 0.3392, 0.6449, 0.7339], ["Sc", 0.5265, 0.4602, 0.8815], ["Sn", 0.9697, 0.7046, 0.7764], ["O", 0.8905, 0.6892, 0.7365], ["O", 0.0068, 0.5072, 0.63], ["O", 0.4888, 0.997, 0.6302], ["O", 0.6767, 0.0176, 0.9151], ["O", 0.6654, 0.822, 0.7326], ["O", 0.4912, 0.6476, 0.6853], ["Sn", 0.1615, 0.6148, 0.6594], ["O", 0.6761, 0.8391, 0.6312], ["O", 0.0122, 0.3506, 0.7877], ["O", 0.3301, 0.1517, 0.6315], ["O", 0.7453, 0.3157, 0.6864], ["O", 0.6625, 0.0018, 0.6871], ["Sn", 0.9286, 0.7873, 0.8977], ["O", 0.4929, 0.6457, 0.9035], ["O", 0.319, 0.804, 0.6793], ["O", 0.3195, 0.6565, 0.6301], ["Sc", 0.1796, 0.1862, 0.6592], ["O", 0.9952, 0.9934, 0.6309], ["Sn", 0.757, 0.9655, 0.7664], ["O", 0.4462, 0.4845, 0.8456], ["Sc", 0.592, 0.8471, 0.8855], ["O", 0.1918, 0.3556, 0.7374], ["O", 0.0038, 0.5215, 0.9637], ["O", 0.0035, 0.027, 0.9641], ["Sc", 0.9856, 0.2217, 0.7219], ["O", 0.8283, 0.6767, 0.6299], ["Sc", 0.6496, 0.2188, 0.8776], ["Sn", 0.6286, 0.1488, 0.7144], ["O", 0.8243, 0.3358, 0.9134], ["O", 0.8311, 0.6594, 0.9644], ["Sc", 0.8104, 0.515, 0.9345], ["O", 0.1878, 0.8364, 0.9647], ["O", 0.6844, 0.5314, 0.6848], ["O", 0.4999, 0.511, 0.9642], ["O", 0.9475, 0.0334, 0.7417], ["Sc", 0.8114, 0.329, 0.7701], ["Sn", 0.0063, 0.3434, 0.8932], ["Sn", 0.5678, 0.3355, 0.6671], ["O", 0.3207, 0.6491, 0.9639], ["Sc", 0.822, 0.9864, 0.9368], ["O", 0.8573, 0.2553, 0.8611], ["Sn", 0.8125, 0.0164, 0.6583], ["Sn", 0.258, 0.9868, 0.8292], ["O", 0.7171, 0.8865, 0.8458], ["O", 0.8545, 0.5082, 0.7906], ["O", 0.0312, 0.1096, 0.8291], ["O", 0.1719, 0.505, 0.9154], ["O", 0.1926, 0.3391, 0.9635], ["O", 0.1405, 0.9867, 0.9145]]}, "structure_after_r2scan": {"lattice_angstrom": [[9.228, 5.328, 0.0], [-9.228, 5.328, 0.0], [0.0, 0.0, 46.125]], "sites_fractional": [["Si", 0.001, 0.5008, 0.5953], ["Si", 0.1658, 0.831, 0.5932], ["Si", 0.9984, 0.9996, 0.5946], ["Si", 0.1662, 0.3311, 0.596], ["Si", 0.3298, 0.6637, 0.5957], ["Si", 0.3316, 0.164, 0.5956], ["Si", 0.5001, 0.4974, 0.5954], ["Si", 0.6655, 0.834, 0.5952], ["Si", 0.4977, 0.9999, 0.5951], ["Si", 0.6661, 0.3316, 0.5929], ["Si", 0.8307, 0.6658, 0.5942], ["Si", 0.8326, 0.1661, 0.5947], ["C", 0.1656, 0.6654, 0.5801], ["C", 0.3309, 0.9983, 0.5805], ["C", 0.1653, 0.1637, 0.5809], ["C", 0.3324, 0.4976, 0.5815], ["C", 0.4977, 0.8315, 0.5816], ["C", 0.4969, 0.3299, 0.5808], ["C", 0.6642, 0.666, 0.5809], ["C", 0.8319, 0.9984, 0.5807], ["C", 0.665, 0.1638, 0.5803], ["C", 0.8326, 0.4998, 0.5806], ["C", 0.9984, 0.832, 0.5808], ["C", 0.9991, 0.3324, 0.5812], ["Si", 0.167, 0.6666, 0.5397], ["Si", 0.3334, 0.0003, 0.5398], ["Si", 0.1669, 0.1667, 0.5401], ["Si", 0.3336, 0.5, 0.5404], ["Si", 0.4999, 0.8332, 0.5404], ["Si", 0.4991, 0.3328, 0.54], ["Si", 0.6663, 0.6669, 0.54], ["Si", 0.8334, 0.0, 0.5399], ["Si", 0.6667, 0.1661, 0.5397], ["Si", 0.834, 0.5006, 0.5398], ["Si", 0.0, 0.8335, 0.5398], ["Si", 0.0004, 0.3337, 0.5403], ["C", 0.1667, 0.5, 0.526], ["C", 0.3333, 0.8333, 0.526], ["C", 0.1667, 1.0, 0.526], ["C", 0.3333, 0.3333, 0.526], ["C", 0.5, 0.6667, 0.526], ["C", 0.5, 0.1667, 0.526], ["C", 0.6667, 0.5, 0.526], ["C", 0.8333, 0.8333, 0.526], ["C", 0.6667, 1.0, 0.526], ["C", 0.8333, 0.3333, 0.526], ["C", 0.0, 0.6667, 0.526], ["C", 0.0, 0.1667, 0.526], ["Si", 0.1667, 0.5, 0.4849], ["Si", 0.3333, 0.8333, 0.4849], ["Si", 0.1667, 1.0, 0.4849], ["Si", 0.3333, 0.3333, 0.4849], ["Si", 0.5, 0.6667, 0.4849], ["Si", 0.5, 0.1667, 0.4849], ["Si", 0.6667, 0.5, 0.4849], ["Si", 0.8333, 0.8333, 0.4849], ["Si", 0.6667, 1.0, 0.4849], ["Si", 0.8333, 0.3333, 0.4849], ["Si", 0.0, 0.6667, 0.4849], ["Si", 0.0, 0.1667, 0.4849], ["C", 0.1667, 0.6667, 0.4713], ["C", 0.3333, 0.0, 0.4713], ["C", 0.1667, 0.1667, 0.4713], ["C", 0.3333, 0.5, 0.4713], ["C", 0.5, 0.8333, 0.4713], ["C", 0.5, 0.3333, 0.4713], ["C", 0.6667, 0.6667, 0.4713], ["C", 0.8333, 0.0, 0.4713], ["C", 0.6667, 0.1667, 0.4713], ["C", 0.8333, 0.5, 0.4713], ["C", 0.0, 0.8333, 0.4713], ["C", 0.0, 0.3333, 0.4713], ["Si", 0.1667, 0.6667, 0.4304], ["Si", 0.3333, 0.0, 0.4304], ["Si", 0.1667, 0.1667, 0.4304], ["Si", 0.3333, 0.5, 0.4304], ["Si", 0.5, 0.8333, 0.4304], ["Si", 0.5, 0.3333, 0.4304], ["Si", 0.6667, 0.6667, 0.4304], ["Si", 0.8333, 0.0, 0.4304], ["Si", 0.6667, 0.1667, 0.4304], ["Si", 0.8333, 0.5, 0.4304], ["Si", 0.0, 0.8333, 0.4304], ["Si", 0.0, 0.3333, 0.4304], ["C", 1.0, 0.5, 0.4168], ["C", 0.1667, 0.8333, 0.4168], ["C", 0.0, 0.0, 0.4168], ["C", 0.1667, 0.3333, 0.4168], ["C", 0.3333, 0.6667, 0.4168], ["C", 0.3333, 0.1667, 0.4168], ["C", 0.5, 0.5, 0.4168], ["C", 0.6667, 0.8333, 0.4168], ["C", 0.5, 1.0, 0.4168], ["C", 0.6667, 0.3333, 0.4168], ["C", 0.8333, 0.6667, 0.4168], ["C", 0.8333, 0.1667, 0.4168], ["Si", 1.0, 0.5, 0.3758], ["Si", 0.1667, 0.8333, 0.3758], ["Si", 0.0, 0.0, 0.3758], ["Si", 0.1667, 0.3333, 0.3758], ["Si", 0.3333, 0.6667, 0.3758], ["Si", 0.3333, 0.1667, 0.3758], ["Si", 0.5, 0.5, 0.3758], ["Si", 0.6667, 0.8333, 0.3758], ["Si", 0.5, 1.0, 0.3758], ["Si", 0.6667, 0.3333, 0.3758], ["Si", 0.8333, 0.6667, 0.3758], ["Si", 0.8333, 0.1667, 0.3758], ["C", 0.1667, 0.6667, 0.3621], ["C", 0.3333, 0.0, 0.3621], ["C", 0.1667, 0.1667, 0.3621], ["C", 0.3333, 0.5, 0.3621], ["C", 0.5, 0.8333, 0.3621], ["C", 0.5, 0.3333, 0.3621], ["C", 0.6667, 0.6667, 0.3621], ["C", 0.8333, 0.0, 0.3621], ["C", 0.6667, 0.1667, 0.3621], ["C", 0.8333, 0.5, 0.3621], ["C", 0.0, 0.8333, 0.3621], ["C", 0.0, 0.3333, 0.3621], ["H", 0.1667, 0.6667, 0.3389], ["H", 0.3333, 0.0, 0.3389], ["H", 0.1667, 0.1667, 0.3389], ["H", 0.3333, 0.5, 0.3389], ["H", 0.5, 0.8333, 0.3389], ["H", 0.5, 0.3333, 0.3389], ["H", 0.6667, 0.6667, 0.3389], ["H", 0.8333, 0.0, 0.3389], ["H", 0.6667, 0.1667, 0.3389], ["H", 0.8333, 0.5, 0.3389], ["H", 0.0, 0.8333, 0.3389], ["H", 0.0, 0.3333, 0.3389], ["Si", 0.0013, 0.5048, 0.9987], ["Si", 0.1701, 0.8355, 0.9995], ["Si", 0.0019, 0.0054, 0.9993], ["Si", 0.1719, 0.3359, 0.9987], ["Si", 0.3338, 0.6659, 0.9996], ["Si", 0.3314, 0.1657, 0.9985], ["Si", 0.5023, 0.5039, 0.9986], ["Si", 0.6695, 0.8355, 0.9991], ["Si", 0.4996, 0.0028, 0.0002], ["Si", 0.6696, 0.336, 0.0], ["Si", 0.8344, 0.6695, 0.9986], ["Si", 0.8336, 0.1669, 0.0004], ["C", 0.1677, 0.6674, 0.0135], ["C", 0.333, 0.0015, 0.0139], ["C", 0.1678, 0.1687, 0.0135], ["C", 0.3345, 0.5011, 0.0136], ["C", 0.4992, 0.8337, 0.0128], ["C", 0.4995, 0.3333, 0.0122], ["C", 0.6671, 0.6672, 0.0136], ["C", 0.8344, 0.0012, 0.0141], ["C", 0.6672, 0.1678, 0.0141], ["C", 0.8342, 0.5016, 0.0137], ["C", 0.0016, 0.8361, 0.0124], ["C", 0.0022, 0.3356, 0.0121], ["Si", 0.1672, 0.667, 0.0542], ["Si", 0.3335, 0.0008, 0.0544], ["Si", 0.1673, 0.1674, 0.0542], ["Si", 0.3339, 0.5005, 0.0542], ["Si", 0.5001, 0.8335, 0.054], ["Si", 0.5, 0.3336, 0.0537], ["Si", 0.6673, 0.6671, 0.0541], ["Si", 0.834, 0.0003, 0.0544], ["Si", 0.667, 0.1672, 0.0545], ["Si", 0.834, 0.5009, 0.0542], ["Si", 0.0005, 0.8343, 0.0537], ["Si", 0.0011, 0.3343, 0.0537], ["C", 0.1667, 0.5, 0.0681], ["C", 0.3333, 0.8333, 0.0681], ["C", 0.1667, 1.0, 0.0681], ["C", 0.3333, 0.3333, 0.0681], ["C", 0.5, 0.6667, 0.0681], ["C", 0.5, 0.1667, 0.0681], ["C", 0.6667, 0.5, 0.0681], ["C", 0.8333, 0.8333, 0.0681], ["C", 0.6667, 1.0, 0.0681], ["C", 0.8333, 0.3333, 0.0681], ["C", 0.0, 0.6667, 0.0681], ["C", 0.0, 0.1667, 0.0681], ["Si", 0.1667, 0.5, 0.1092], ["Si", 0.3333, 0.8333, 0.1092], ["Si", 0.1667, 1.0, 0.1092], ["Si", 0.3333, 0.3333, 0.1092], ["Si", 0.5, 0.6667, 0.1092], ["Si", 0.5, 0.1667, 0.1092], ["Si", 0.6667, 0.5, 0.1092], ["Si", 0.8333, 0.8333, 0.1092], ["Si", 0.6667, 1.0, 0.1092], ["Si", 0.8333, 0.3333, 0.1092], ["Si", 0.0, 0.6667, 0.1092], ["Si", 0.0, 0.1667, 0.1092], ["C", 0.1667, 0.6667, 0.1228], ["C", 0.3333, 0.0, 0.1228], ["C", 0.1667, 0.1667, 0.1228], ["C", 0.3333, 0.5, 0.1228], ["C", 0.5, 0.8333, 0.1228], ["C", 0.5, 0.3333, 0.1228], ["C", 0.6667, 0.6667, 0.1228], ["C", 0.8333, 0.0, 0.1228], ["C", 0.6667, 0.1667, 0.1228], ["C", 0.8333, 0.5, 0.1228], ["C", 0.0, 0.8333, 0.1228], ["C", 0.0, 0.3333, 0.1228], ["Si", 0.1667, 0.6667, 0.1638], ["Si", 0.3333, 0.0, 0.1638], ["Si", 0.1667, 0.1667, 0.1638], ["Si", 0.3333, 0.5, 0.1638], ["Si", 0.5, 0.8333, 0.1638], ["Si", 0.5, 0.3333, 0.1638], ["Si", 0.6667, 0.6667, 0.1638], ["Si", 0.8333, 0.0, 0.1638], ["Si", 0.6667, 0.1667, 0.1638], ["Si", 0.8333, 0.5, 0.1638], ["Si", 0.0, 0.8333, 0.1638], ["Si", 0.0, 0.3333, 0.1638], ["C", 1.0, 0.5, 0.1773], ["C", 0.1667, 0.8333, 0.1773], ["C", 0.0, 0.0, 0.1773], ["C", 0.1667, 0.3333, 0.1773], ["C", 0.3333, 0.6667, 0.1773], ["C", 0.3333, 0.1667, 0.1773], ["C", 0.5, 0.5, 0.1773], ["C", 0.6667, 0.8333, 0.1773], ["C", 0.5, 1.0, 0.1773], ["C", 0.6667, 0.3333, 0.1773], ["C", 0.8333, 0.6667, 0.1773], ["C", 0.8333, 0.1667, 0.1773], ["Si", 1.0, 0.5, 0.2183], ["Si", 0.1667, 0.8333, 0.2183], ["Si", 0.0, 0.0, 0.2183], ["Si", 0.1667, 0.3333, 0.2183], ["Si", 0.3333, 0.6667, 0.2183], ["Si", 0.3333, 0.1667, 0.2183], ["Si", 0.5, 0.5, 0.2183], ["Si", 0.6667, 0.8333, 0.2183], ["Si", 0.5, 1.0, 0.2183], ["Si", 0.6667, 0.3333, 0.2183], ["Si", 0.8333, 0.6667, 0.2183], ["Si", 0.8333, 0.1667, 0.2183], ["C", 0.1667, 0.6667, 0.232], ["C", 0.3333, 0.0, 0.232], ["C", 0.1667, 0.1667, 0.232], ["C", 0.3333, 0.5, 0.232], ["C", 0.5, 0.8333, 0.232], ["C", 0.5, 0.3333, 0.232], ["C", 0.6667, 0.6667, 0.232], ["C", 0.8333, 0.0, 0.232], ["C", 0.6667, 0.1667, 0.232], ["C", 0.8333, 0.5, 0.232], ["C", 0.0, 0.8333, 0.232], ["C", 0.0, 0.3333, 0.232], ["H", 0.1667, 0.6667, 0.2552], ["H", 0.3333, 0.0, 0.2552], ["H", 0.1667, 0.1667, 0.2552], ["H", 0.3333, 0.5, 0.2552], ["H", 0.5, 0.8333, 0.2552], ["H", 0.5, 0.3333, 0.2552], ["H", 0.6667, 0.6667, 0.2552], ["H", 0.8333, 0.0, 0.2552], ["H", 0.6667, 0.1667, 0.2552], ["H", 0.8333, 0.5, 0.2552], ["H", 0.0, 0.8333, 0.2552], ["H", 0.0, 0.3333, 0.2552], ["Sn", 0.1683, 0.6719, 0.9369], ["O", 0.5753, 0.0234, 0.8612], ["O", 0.6729, 0.3254, 0.6274], ["O", 0.6709, 0.3414, 0.739], ["Sn", 0.5799, 0.9338, 0.8246], ["O", 0.5153, 0.4967, 0.6304], ["O", 0.0894, 0.8954, 0.8061], ["O", 0.4326, 0.7593, 0.8501], ["Sn", 0.3645, 0.5183, 0.935], ["Sn", 0.3412, 0.9917, 0.6582], ["Sn", 0.9639, 0.2554, 0.8263], ["O", 0.1289, 0.4164, 0.8532], ["O", 0.8259, 0.8372, 0.676], ["Sc", 0.3811, 0.8394, 0.7687], ["Sc", 0.8921, 0.9037, 0.7182], ["O", 0.8007, 0.8662, 0.9033], ["O", 0.3095, 0.3248, 0.6907], ["O", 0.8418, 0.8504, 0.7873], ["Sn", 0.3137, 0.4938, 0.7081], ["O", 0.0053, 0.1769, 0.9138], ["O", 0.1593, 0.987, 0.6757], ["O", 0.6767, 0.8419, 0.9647], ["O", 0.3346, 0.3398, 0.9128], ["O", 0.7736, 0.1105, 0.8038], ["Sc", 0.8604, 0.5345, 0.7127], ["O", 0.5719, 0.8584, 0.7841], ["O", 0.9669, 0.4571, 0.7386], ["O", 0.7354, 0.5762, 0.9022], ["O", 0.0025, 0.659, 0.9138], ["O", 0.8226, 0.1579, 0.9651], ["O", 0.9733, 0.8144, 0.8573], ["O", 0.3243, 0.8287, 0.9145], ["Sn", 0.6674, 0.1644, 0.9407], ["O", 0.1666, 0.3159, 0.6304], ["O", 0.5782, 0.329, 0.8624], ["O", 0.4853, 0.1607, 0.6839], ["O", 0.8298, 0.1598, 0.6296], ["O", 0.1562, 0.7276, 0.7676], ["O", 0.4067, 0.9541, 0.806], ["Sn", 0.1518, 0.5316, 0.7642], ["Sn", 0.99, 0.8178, 0.6555], ["Sc", 0.6275, 0.6499, 0.6589], ["Sc", 0.5016, 0.83, 0.7069], ["O", 0.0022, 0.6615, 0.6788], ["O", 0.9756, 0.1272, 0.6855], ["O", 0.6825, 0.3363, 0.9645], ["Sn", 0.9111, 0.9096, 0.8287], ["O", 0.3119, 0.1472, 0.9632], ["O", 0.4969, 0.0177, 0.9651], ["O", 0.5182, 0.1637, 0.9145], ["Sn", 0.1695, 0.1698, 0.9346], ["O", 0.785, 0.1658, 0.7442], ["O", 0.1413, 0.4761, 0.6873], ["Sc", 0.3314, 0.9977, 0.9312], ["O", 0.2984, 0.6074, 0.7963], ["O", 0.162, 0.8299, 0.6297], ["O", 0.4809, 0.9749, 0.7345], ["Sn", 0.3259, 0.5597, 0.8365], ["O", 0.3429, 0.6664, 0.7361], ["Sc", 0.5261, 0.456, 0.8822], ["Sn", 0.975, 0.7466, 0.7757], ["O", 0.9193, 0.7392, 0.7337], ["O", 0.0064, 0.5114, 0.63], ["O", 0.4883, 0.0025, 0.6299], ["O", 0.6773, 0.0171, 0.9152], ["O", 0.6962, 0.8601, 0.73], ["O", 0.4873, 0.6514, 0.6874], ["Sn", 0.1609, 0.6252, 0.6595], ["O", 0.6709, 0.837, 0.6312], ["O", 0.9975, 0.3781, 0.7917], ["O", 0.3248, 0.1517, 0.6314], ["O", 0.7818, 0.328, 0.6895], ["O", 0.6553, 0.0131, 0.6857], ["Sn", 0.9289, 0.7861, 0.8986], ["O", 0.4909, 0.6407, 0.9033], ["O", 0.3221, 0.8159, 0.6788], ["O", 0.3172, 0.6569, 0.6305], ["Sc", 0.1788, 0.1947, 0.6615], ["O", 0.9925, 0.9933, 0.6307], ["Sn", 0.7704, 0.9837, 0.7668], ["O", 0.4464, 0.4811, 0.8458], ["Sc", 0.5956, 0.846, 0.8861], ["O", 0.177, 0.38, 0.7416], ["O", 0.0023, 0.5202, 0.9634], ["O", 0.0028, 0.0253, 0.964], ["Sc", 0.9838, 0.2525, 0.7215], ["O", 0.8273, 0.6752, 0.6298], ["Sc", 0.6516, 0.2163, 0.878], ["Sn", 0.6324, 0.1621, 0.7163], ["O", 0.8238, 0.3336, 0.9139], ["O", 0.8322, 0.6613, 0.964], ["Sc", 0.8112, 0.513, 0.9352], ["O", 0.1868, 0.8353, 0.9644], ["O", 0.6885, 0.5309, 0.6845], ["O", 0.4994, 0.5084, 0.9638], ["O", 0.966, 0.0758, 0.7445], ["Sc", 0.8063, 0.36, 0.7711], ["Sn", 0.0054, 0.3427, 0.8944], ["Sn", 0.6334, 0.3472, 0.6661], ["O", 0.3205, 0.6489, 0.9636], ["Sc", 0.822, 0.9852, 0.9374], ["O", 0.8597, 0.262, 0.8617], ["Sn", 0.8038, 0.0152, 0.6584], ["Sn", 0.2687, 0.9775, 0.8341], ["O", 0.7212, 0.8791, 0.8449], ["O", 0.8471, 0.5458, 0.786], ["O", 0.0375, 0.1219, 0.8301], ["O", 0.1725, 0.5047, 0.9154], ["O", 0.1915, 0.3381, 0.9631], ["O", 0.1373, 0.9844, 0.9145]]}, "definitions": "The barrier for holes is the channel's valence edge less the insulator's, and that for electrons is the insulator's conduction edge less the channel's. By our own rule, the glass's valence edge passes over one filled level for every 20 anions, which in oxides usually puts it 0.2 to 0.7 eV under the highest, and with nitrogen can put it further. Its conduction edge passes over up to as many empty levels that are spread over fewer than ten atoms.", "run_times": ["r²SCAN and HSE06 on the channel's crystal (8 atoms): 8 s on 16 vCPUs (Intel Xeon).", "melt, quench and vibrations of the glass with PET-MAD, 6 runs (112 atoms): 2,767 to 2,899 s each on 4 vCPUs (AMD EPYC).", "r²SCAN relaxation of the glass in the DFT code, 6 runs (112 atoms): 122 to 1,559 s each on 16 vCPUs (AMD EPYC, Intel Xeon).", "levels of the glass in the DFT code, once with HSE06 and twice with dielectric-dependent PBE0, 6 runs (112 atoms): 342 to 696 s each on 16 vCPUs (AMD EPYC, Intel Xeon).", "melt and quench of the insulator on the channel with PET-MAD, 10 runs (278 atoms): 900 to 1,630 s each on 16 vCPUs (AMD EPYC, Intel Xeon).", "r²SCAN relaxation of the stack in the DFT code, 10 runs (374 atoms): 197 to 1,348 s each on 16 vCPUs (Intel Xeon)."]}